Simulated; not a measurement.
{"formula": "HfSi2", "space_group": "Cmcm", "property": "optical response and colour of a metal", "method": {"name": "r²SCAN", "program": "dft", "known_error": "In our tests on 21 metals, its reflectance near 633 nm missed the measured one by 4 percentage points in the median, but by 19 to 28 in copper, TiN and AuAl₂, and in an earlier test by 38 in VN."}, "notes": ["The spectrum is that of independent particles, without local fields or spin–orbit coupling. The free electrons' damping isn't calculated, but taken as 0.1 eV. The transitions between bands are smeared by 0.1 eV, and their lifetimes, which would smooth peaks and dips, are left out.", "A reflectance is a flat surface's at normal incidence, and the colour is that of its mirror reflection in daylight. They and ε are means over polarisations. The film is free-standing and has that mean ε, and the sunlight is AM1.5G. The sphere is far smaller than the wavelength, and a value for a range is a mean over photon energy. The dip is the lowest clear local minimum from 390 to 750 nm, and its place is only rough.", "The lowest plasmon is taken as the first energy at which ε₁ rises through zero with an ε₂ under 2, or under 5 if that zero is sharp. The strongest peak of energy loss can lie far higher. Over 8 eV ε₁ often grazes zero, so the plasmon can be many eV wide, and another zero could have counted. Its energy hasn't been tested against measurement."], "structure": {"cell": {"a": 3.652, "b": 14.605, "c": 3.643}, "sites": [["Hf", "4c", 0, 0.1058, 0.25], ["Si", "4c", 0, 0.4469, 0.25], ["Si", "4c", 0, 0.7498, 0.25]], "relaxed_in": "r²SCAN", "starting_structure": "a measured one from the Crystallography Open Database"}, "values": {"unscreened_plasma_energy_of_free_electrons_eV": 3.96, "least_unscreened_plasma_energy_over_polarisations_eV": 2.7, "polarisation_of_plasmon_and_onset": "along c", "lowest_plasmon_eV": 19.01, "interband_onset_eV": null, "reflectance_percent": {"450 nm": 52, "550 nm": 53, "633 nm": 53, "650 nm": 53}, "permittivity_at_633_nm": {"ε1": 11, "ε2": 25}, "dip_in_reflectance": {"wavelength_nm": 390, "reflectance_percent": 50}, "interband_ε2": {"0.5 eV": 31, "0.75 eV": 30, "1 eV": 27, "1.25 eV": 25, "1.5 eV": 23, "2 eV": 25, "3 eV": 20, "5 eV": 14}, "colour_CIELAB": {"L*": 78, "a*": -1, "b*": 1, "C*": 1}, "sunlight_absorbed_by_an_opaque_piece_percent": 46, "daylight_through_a_10_nm_film_percent": 18, "width_of_hyperbolic_range_eV": 0.0, "absorption_of_a_small_sphere_in_water_um2_per_um3": {"400 to 700 nm": 9.8, "700 to 1350 nm": 4.2}, "mean_interband_ε2_from_800_to_2500_nm": 27}, "measured": ["Measured: plasma energy 1.5 eV (Drude parameters from optical data collated by Nava et al.)."], "ground_state": {"method": "r²SCAN", "program": "dft", "energy_above_hull_meV_per_atom": 10, "magnetic_order": "none"}, "notes_on_the_results": {"notes": ["The free electrons' plasma energy is 3.96 eV (4.3 along a, 2.7 along b and 4.6 along c). The plasmon is given for light polarised along c, where the crystal conducts best. That polarisation's ε₁ first rises through zero at 0.90 eV, but with an ε₂ of 23 that is too damped to count as a plasmon. The lowest zero that is sharp, or has little loss, is the plasmon at 19.01 eV.", "Up to 8 eV, the mean ε₂ of the transitions between bands has a local peak of 31 at 0.6 eV. For light polarised along c, the ε₂ of the transitions between bands is already over 1 at 0.3 eV, the lowest energy that is looked at, so no onset is given. A clear window, in which it stays under 1 just above the plasmon, is looked for only where the plasmon lies under 5 eV.", "At 633 nm, depending on the polarisation, it reflects 55% along a, 52% along b and 53% along c, a contrast of 3 points.", "The absorption of a small sphere of it in water has no strong, clear peak between 0.5 and 5 eV, but rises to 37 μm² per μm³ by 5 eV. The sphere's plasmon needs ε₁ near −3.5 and a small ε₂.", "From 3.21 eV to 4.34 eV, ε₁ is negative for one polarisation and positive for another, and that is the widest of several such stretches. But to count as hyperbolic it has to be larger in size than ε₂ in both, and no such range is 0.05 eV wide. Within that stretch it comes nearest at 4.06 eV, where ε is 0.79 + 19i along a, −3.0 + 17i along b and 4.1 + 23i along c."]}, "run_times": {"this_property": ["r²SCAN single point with independent-particle optics (6 atoms, 576 k-points, 40 empty bands): 5.3 min on 4 vCPUs (AMD EPYC)."]}}